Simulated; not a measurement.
{"series": "Cr adatoms on metals' bcc (100) faces", "what_changes": "the substrate's metal", "about": "These values are gathered from the members' own records, and the series may have further members that aren't given here. A pair of members is compared in the methods that have both. The methods disagree on it if two put it in opposite orders, each by more than any stated margin, and it's otherwise too close to tell if one is within that margin. Signs are counted likewise. A percentage is null where the mean size is within the margin. Agreement between methods doesn't show that they're right.", "quantities": [{"quantity": "barrier for hopping, in the easiest direction, in eV", "methods_and_checks": ["Plane-wave PAW in the DFT code. Sites and paths were searched on a learned potential that was corrected to each member's first method, and were converged in every semilocal one, while any hybrid's values are single points. A barrier for hopping is the highest saddle on the lowest route that was found from the adatom's lowest site to a copy of it, less that site's energy. On flat faces, mostly of metals, r²SCAN+rVV10's barriers have a median error of 26% against 87 measurements, which misses our mark of 20%."], "members": [{"member": "Fe(100)", "note": "Its own record lists a doubt.", "RPBE": 0.325, "r²SCAN+rVV10": 0.508}, {"member": "Nb(100)", "note": "Its own record lists a doubt.", "PBEsol": 1.105, "RPBE": 1.063}, {"member": "Mo(100)", "note": "Its own record lists a doubt.", "PBEsol": 1.006, "RPBE": 0.905}, {"member": "Ta(100)", "note": "Its own record lists a doubt.", "r²SCAN+rVV10": 1.005, "PBEsol": 1.009, "RPBE": 0.968}, {"member": "W(100)", "note": "Its own record lists a doubt.", "r²SCAN+rVV10": 0.707, "RPBE": 0.931}], "agreement": {"margin": 0.02, "r²SCAN+rVV10 against RPBE": {"on_each_member's_sign": {"agree": 3, "disagree": 0}, "on_each_pair's_order": {"agree": 3, "disagree": 0}, "mean_difference": -0.00133, "mean_absolute_difference_as_percent_of_the_mean_size": 20.0, "mean_absolute_difference_in_changes_between_members_as_percent_of_their_mean_size": 63.3}, "PBEsol against RPBE": {"on_each_member's_sign": {"agree": 3, "disagree": 0}, "on_each_pair's_order": {"agree": 2, "disagree": 0, "too_close_to_tell": 1}, "mean_difference": 0.0613, "mean_absolute_difference_as_percent_of_the_mean_size": 6.3, "mean_absolute_difference_in_changes_between_members_as_percent_of_their_mean_size": 38.0}}}, {"quantity": "barrier for exchange with a surface atom, in eV", "methods_and_checks": ["Plane-wave PAW in the DFT code. Sites and paths were searched on a learned potential that was corrected to each member's first method, and were converged in every semilocal one, while any hybrid's values are single points. In an exchange the adatom takes a surface atom's place, and that atom becomes the adatom. On flat faces, mostly of metals, r²SCAN+rVV10's barriers have a median error of 26% against 87 measurements, which misses our mark of 20%."], "members": [{"member": "Fe(100)", "note": "Its own record lists a doubt.", "RPBE": 0.573, "r²SCAN+rVV10": 0.884}, {"member": "Nb(100)", "note": "Its own record lists a doubt.", "PBEsol": 1.699, "RPBE": 1.652}, {"member": "Mo(100)", "note": "Its own record lists a doubt.", "PBEsol": 1.316, "RPBE": 1.306}, {"member": "W(100)", "note": "Its own record lists a doubt.", "r²SCAN+rVV10": 1.698, "RPBE": 1.74}], "agreement": {"margin": 0.02, "r²SCAN+rVV10 against RPBE": {"on_each_member's_sign": {"agree": 2, "disagree": 0}, "on_each_pair's_order": {"agree": 1, "disagree": 0}, "mean_difference": 0.135, "mean_absolute_difference_as_percent_of_the_mean_size": 15.3, "mean_absolute_difference_in_changes_between_members_as_percent_of_their_mean_size": 30.2}, "PBEsol against RPBE": {"on_each_member's_sign": {"agree": 2, "disagree": 0}, "on_each_pair's_order": {"agree": 1, "disagree": 0}, "mean_difference": 0.0285, "mean_absolute_difference_as_percent_of_the_mean_size": 1.9, "mean_absolute_difference_in_changes_between_members_as_percent_of_their_mean_size": 10.7}}}, {"quantity": "adsorption energy, in eV", "methods_and_checks": ["Plane-wave PAW in the DFT code. Sites and paths were searched on a learned potential that was corrected to each member's first method, and were converged in every semilocal one, while any hybrid's values are single points. An adsorption energy is from the clean slab and the free atom, and is negative where the atom binds. Against 26 measured adsorption energies of metal atoms, nearly all on metals, r²SCAN+rVV10's median error is 26% (0.53 eV; always guessing the measured median gives 15%), and it binds too strongly in 21. That misses our mark of 10%."], "members": [{"member": "Fe(100)", "note": "Its own record lists a doubt.", "RPBE": -2.709, "r²SCAN+rVV10": -2.792}, {"member": "Nb(100)", "note": "Its own record lists a doubt.", "r²SCAN+rVV10": -3.024, "PBEsol": -4.303, "RPBE": -3.14}, {"member": "Mo(100)", "note": "Its own record lists a doubt.", "PBEsol": -4.298, "r²SCAN+rVV10": -3.239, "RPBE": -3.079}, {"member": "Ta(100)", "note": "Its own record lists a doubt.", "r²SCAN+rVV10": -3.045, "PBEsol": -4.082, "RPBE": -2.935}, {"member": "W(100)", "note": "Its own record lists a doubt.", "r²SCAN+rVV10": -3.432, "PBEsol": -4.443, "RPBE": -3.252}], "agreement": {"margin": 0.02, "all methods": {"on_each_member's_sign": {"agree": 5, "disagree": 0}, "on_each_pair's_order": {"agree": 8, "disagree": 2}}, "r²SCAN+rVV10 against RPBE": {"on_each_member's_sign": {"agree": 5, "disagree": 0}, "on_each_pair's_order": {"agree": 8, "disagree": 2}, "mean_difference": -0.0834, "mean_absolute_difference_as_percent_of_the_mean_size": 4.3, "mean_absolute_difference_in_changes_between_members_as_percent_of_their_mean_size": 51.8}, "PBEsol against RPBE": {"on_each_member's_sign": {"agree": 4, "disagree": 0}, "on_each_pair's_order": {"agree": 5, "disagree": 0, "too_close_to_tell": 1}, "mean_difference": -1.18, "mean_absolute_difference_as_percent_of_the_mean_size": 38.0, "mean_absolute_difference_in_changes_between_members_as_percent_of_their_mean_size": 24.1}}}]}